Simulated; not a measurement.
{"formula": "TiFeSi", "space_group": "P-62m", "property": "magnetic moments under pressure", "method": {"name": "r²SCAN, from cells of slightly less and more volume with the shape and atoms relaxed, at 0 K", "program": "dft", "known_error": "In our tests of r²SCAN on three strongly magnetic metals, the net moment's fall with pressure was within 12% of the measured one in two of them, but three times too small in YFe₂, and in 29 crystals whose d ln m/d ln V was 1 or more, another meta-GGA found no magnetic order in half, and typically differed by a factor of two in the rest."}, "notes": ["The remaining notes are on the crystal's structure and ground state.", "r²SCAN can give a metal moments that are too large, or that the real one lacks, and can choose the wrong order."], "caution": "The crystal's structure or ground state is in some doubt; see the notes after the results.", "structure": {"cell": {"a": 6.411, "c": 3.334}, "sites": [["Ti", "3f", 0.408, 0, 0], ["Fe", "3g", 0.7458, 0, 0.5], ["Si", "1a", 0, 0, 0], ["Si", "2d", "1/3", "2/3", 0.5]], "relaxed_in": "r²SCAN", "starting_structure": "a calculated one from the Alexandria database"}, "values": {"log_moment_slope_with_log_volume": 2.14, "hydrostatic_bulk_modulus_GPa": 157}, "ground_state": {"method": "r²SCAN", "program": "dft", "energy_above_hull_meV_per_atom": 0, "magnetic_order": "antiferromagnetic"}, "notes_on_the_results": {"notes": ["With 2% less and more volume (steps of 0.02 in ln V), and the shape and atoms relaxed, in the same magnetic order, the pressure changes by +3.29 and −3.00 GPa, which is a bulk modulus of 157 GPa. Each 1% of volume changes a by 0.28% and c by 0.43%.", "The integral of the spin density's size, which is 0.79 μB per atom, changes by −4.29% when squeezed and by +4.29% when stretched, so d ln m/d ln V is 2.14.", "The remaining notes are on the crystal's structure and ground state.", "A non-collinear magnetic order, of which none was calculated, is likely to be lower.", "In its magnetic order, a distortion strains the crystal by up to 0.6% and shifts atoms by up to 0.02 Å, which is averaged out in the structure that is given."]}, "run_times": {"this_property": ["r²SCAN relaxation in a fixed cell, 6 runs (18 atoms, 396 k-points, spin-polarised): from 65 s (1 step) to 1.8 min (4 steps) on 16 vCPUs, summing to 9.1 min."]}}